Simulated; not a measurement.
{"formula": "Sc2Ni2Si", "space_group": "C2/c", "property": "Bader charges", "method": {"name": "r²SCAN, with Bader's analysis of the density", "program": "our DFT code", "known_error": "In our tests on over 100 crystals, our DFT code's and VASP's mean charges of an element differed by 0.01 e in the median, and by about 0.3 e at most, in perchlorates, where our DFT code's match a calculation with all the electrons."}, "notes": ["A Bader charge is not an oxidation state: in a salt it's usually smaller, and in an alloy it also counts how the atoms share the space.", "Our own script averages the atoms' charges, and gives any maximum of the density on a bond between two like atoms of a non-metal or metalloid to those atoms.", "Electrons between the atoms, as in an electride, count as an atom's unless the density has a maximum there."], "values": {"mean_charges_e": {"Sc": 1.53, "Ni": -1.16, "Si": -0.75}, "mean_basin_volumes_Å3": {"Sc": 11.1, "Ni": 17.3, "Si": 19.3}}, "structure": {"cell": {"a": 8.637, "b": 5.055, "c": 7.177, "beta": 103.82}, "sites": [["Sc", "8f", 0.1507, 0.1401, 0.1503], ["Ni", "8f", 0.1302, 0.3675, 0.4991], ["Si", "4e", 0, 0.6482, 0.25]], "relaxed_in": "r²SCAN", "starting_structure": "a calculated one from the Alexandria database"}, "ground_state": {"method": "r²SCAN", "program": "our DFT code", "energy_above_hull_meV_per_atom": 20, "magnetic_order": "none"}, "run_times": {"this_property": ["Our DFT code, r²SCAN single point with Bader charges (10 atoms, 588 k-points): 24 s on 16 vCPUs (Intel Xeon)."]}}